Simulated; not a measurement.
{"formula": "Pb5Zr3Ti2O15", "space_group": "Cmm2", "property": "Bader charges", "method": {"name": "r²SCAN, with Bader's analysis of the density", "program": "our DFT code", "known_error": "In our tests on over 100 crystals, our DFT code's and VASP's mean charges of an element differed by 0.01 e in the median, and by about 0.3 e at most, in perchlorates, where our DFT code's match a calculation with all the electrons."}, "notes": ["Sites are numbered by element in the order of the structure's list, and are given only where an element's atoms differ by 0.05 e or more.", "A Bader charge is not an oxidation state: in a salt it's usually smaller, and in an alloy it also counts how the atoms share the space.", "Our own script averages the atoms' charges, and gives any maximum of the density on a bond between two like atoms of a non-metal or metalloid to those atoms.", "The values leave out spin–orbit coupling.", "The remaining notes are on the crystal's structure and ground state.", "The gap in r²SCAN is typically 20 to 30% too narrow, by our tests."], "structure": {"cell": {"a": 5.692, "b": 28.485, "c": 4.302}, "sites": [["Pb", "2a", 0, 0, 0], ["Pb", "4e", 0, 0.2032, 0.013], ["Pb", "4e", 0, 0.3966, 0.0047], ["Zr", "2b", 0, 0.5, 0.5669], ["Zr", "4e", 0, 0.1037, 0.5698], ["Ti", "4e", 0, 0.2977, 0.5634], ["O", "2b", 0, 0.5, 0.1097], ["O", "4c", 0.25, 0.25, 0.6584], ["O", "4e", 0, 0.1043, 0.1116], ["O", "4e", 0, 0.2967, 0.157], ["O", "8f", 0.2369, 0.3457, 0.6531], ["O", "8f", 0.2477, 0.0516, 0.6506]], "relaxed_in": "r²SCAN", "starting_structure": "a calculated one from the Materials Project"}, "values": {"mean_charges_e": {"Pb": 1.4, "Zr": 2.64, "Ti": 2.3, "O": -1.3}, "charges_of_unlike_sites_e": {"O1": -1.34, "O2": -1.28, "O3": -1.34, "O4": -1.18, "O5": -1.31, "O6": -1.34}, "mean_basin_volumes_Å3": {"Pb": 20.7, "Zr": 10.1, "Ti": 7.2, "O": 13.3}}, "ground_state": {"method": "r²SCAN", "program": "our DFT code", "energy_above_hull_meV_per_atom": 31, "magnetic_order": "none"}, "notes_on_the_results": {"notes": ["The remaining notes are on the crystal's structure and ground state.", "The crystal's relaxation began in space group Cm with 25 atoms in the primitive cell, and ended within 0.03 Å of the higher symmetry of space group Cmm2."]}, "run_times": {"this_property": ["Our DFT code, r²SCAN single point with Bader charges (25 atoms, 112 k-points): 25 s on 16 vCPUs (AMD EPYC)."]}}